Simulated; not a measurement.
{"formula": "GeSi2As3", "space_group": "C2/m", "property": "point defect", "of": {"defect": "Te on As's site", "site": ["As", "4i", 0.0388, 0, 0.3325]}, "method": {"name": "r²SCAN+rVV10 supercell at one k-point, searched from several starting structures in PBEsol, corrected for its size, and set against HSE06's band edges", "program": "VASP 6.6.1, with our DFT code for the band edges and the permittivity, and pydefect 0.10.1 for the correction"}, "caution": "Some of these results are doubtful; see the notes after them.", "values": {"host_band_gap_eV": 1.25, "stable_charges": [1, -1], "further_charges_may_be_stable": true, "transition_levels": [{"charges": "+1/-1", "above_valence_band_eV": 1.18, "below_conduction_band_eV": 0.07}], "formation_energy_with_fermi_level_at_valence_band_top_eV": {"+1": 0.01, "-1": 2.37}, "formation_energy_with_fermi_level_in_mid_gap_eV": 0.64, "growth_for_these_energies": {"favours_the_defect": "most", "chemical_potentials_from_elements_at_0_K_eV": {"Te": -0.1, "As": -0.09}, "in_equilibrium_with": ["solid SiAs (structure by analogy)", "solid GeTe from Alexandria"]}}, "structure": {"cell": {"a": 16.132, "b": 3.707, "c": 9.63, "beta": 105.05}, "sites": [["Ge", "4i", 0.0682, 0, 0.0923], ["Si", "4i", 0.262, 0, 0.7066], ["Si", "4i", 0.3683, 0, 0.582], ["As", "4i", 0.0388, 0, 0.3325], ["As", "4i", 0.3344, 0, 0.3269], ["As", "4i", 0.3426, 0, 0.9507]], "relaxed_in": "r²SCAN+rVV10", "starting_structure": "a calculated one from the Open Quantum Materials Database"}, "ground_state": {"method": "r²SCAN+rVV10", "program": "our DFT code", "energy_above_hull_meV_per_atom": 0, "magnetic_order": "none"}, "notes_on_the_results": {"notes": ["Charges from +1 to −1 were calculated, in a supercell of 48 atoms whose images lie 9.8 Å apart. There, at one mean-value k-point, away from Γ, VASP relaxed eleven defect structures with PBEsol, and then, with r²SCAN+rVV10, the best at each charge that the defect held. A relaxation stops, often at its first step in the second functional, once it is predicted to gain under 4 meV more in the first or 8 meV in the second, and that gain is counted. One that runs out of steps may have up to 50 meV left. The size correction (after Kumagai and Oba) uses a static permittivity of 8.8 to 12.5 by axis. Of three sites it is on the one that is lowest at a charge of +1, by 0.08 and 0.15 eV in PBEsol. Its other charges were started only there, and on another site its levels may differ.", "Aligned by the mean electrostatic potential, HSE06's valence-band top lies 0.15 eV below r²SCAN+rVV10's, and its conduction-band bottom 0.21 eV above r²SCAN+rVV10's, whose gap is 0.90 eV with the supercell's settings. Unless it is said below, a deep level stays put while those edges move, so its depth changes by that edge's shift.", "The level (+1/−1) takes more than one electron at once, but there the charge 0 lies 0.03 eV higher by a hydrogen-like estimate, so near that a negative U isn't shown.", "At a charge of +1, it has 2 Si at 2.60 Å and 1 Ge at 2.72 Å, where As had 2 Si at 2.39 Å and 1 Ge at 2.48 Å. At a charge of −1, it has 2 Si at 2.52 to 2.64 Å and 1 Ge at 3.07 Å, where As had 2 Si at 2.39 Å and 1 Ge at 2.48 Å, and lies 0.5 Å off the site.", "The level (+1/−1) lies so near the conduction-band bottom that the charge −1 may not be stable. Only the nearest neighbours are listed, so longer bonds may be left out.", "The remaining notes are on the crystal's structure and ground state.", "At its size, the gap in r²SCAN+rVV10 is typically 20 to 40% too narrow, by our tests, and can be under half the real one."], "on_the_method": {"known_error": "Twenty donors' levels were 0.15 eV from measured ones on average, but the seven deeper than 0.1 eV were 0.4 off and the worst 1.4; formation energies were 0.5 eV off for Schottky and Frenkel pairs, nearly all in halides, and a like calculation of neutral oxygen vacancies was 0.8 eV off."}}, "run_times": {"this_property": ["Our DFT code, r²SCAN single point, 2 runs (12 atoms): 7 s (36 k-points) and 13 s (144 k-points) on 4 vCPUs (AMD EPYC).", "Our DFT code, r²SCAN single point with band energies (12 atoms, 36 k-points, bands at 90 k-points): 5 s on 16 vCPUs (AMD EPYC).", "Our DFT code, r²SCAN single point with band energies, 2 runs (12 atoms, 36 k-points): 13 s (bands at 32 k-points) and 16 s (bands at 45 k-points) on 4 vCPUs (AMD EPYC).", "Our DFT code, HSE06 single point with band energies (12 atoms, 60 k-points, bands at 4 k-points): 2.5 min on 16 vCPUs (AMD EPYC).", "Our DFT code, r²SCAN single point with band energies (12 atoms, 81 k-points, bands at 4 k-points): 12 s on 4 vCPUs (AMD EPYC).", "Our DFT code, r²SCAN DFPT Γ-point phonons, permittivity and Born charges with their ground state (12 atoms, 96 k-points, further k-points of its own for the field's response): 1.9 min on 16 vCPUs (AMD EPYC).", "pydefect, finite-size charge corrections, 10 runs: 2 to 4 s each on 4 vCPUs (Intel Xeon), summing to 25 s.", "Its runs, timed or not, include those on the perfect crystal, and any on an element, but not those behind its hull of competing phases."]}}